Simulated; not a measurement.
{"formula": "Fr4PoSe", "space_group": "P4/mmm", "property": "refractive index and optical absorption", "method": {"name": "r²SCAN+rVV10 by independent particles, moved to HSE06's gap, without excitons, local fields, phonons or spin–orbit coupling", "program": "dft", "known_error": "In our tests on 54 crystals with direct gaps over 1.2 eV, it missed the refractive index measured below the gap by 3% on average, while Abbe numbers were about a quarter too high, and absorption near the edge was often only half the measured."}, "notes": ["If p, d or f levels of Po form a band edge, spin–orbit coupling mixes them, which can brighten a weak or forbidden transition, though not one that parity forbids.", "The onsets share the error of HSE06's gap. We have no test against measurement on compounds of Po or At, and in our tests on 56 of Tl, Pb or Bi, HSE06 without spin–orbit coupling missed the measured gap by 0.5 eV on average, and was usually too wide.", "The remaining notes are on the crystal's structure and ground state.", "Nearly all the compounds of Fr and Po from which the hull is built are copies of like elements' compounds, so a missing competing phase is likelier than usual.", "Without spin–orbit coupling, the gap in r²SCAN+rVV10 of a compound of Pb, Bi or Po can be far wider than the real one, as it is in PbTe and Bi₂Te₃.", "With spin–orbit coupling a gap in r²SCAN+rVV10 is usually too narrow, so it needn't be nearer the real one than the gap without."], "caution": "Some of these results are doubtful; see the notes after them.", "values": {"refractive_index_at_long_wavelengths": 2.03, "electronic_permittivity": 4.1, "refractive_index_at_589_nm": 2.22, "refractive_index_at_589_nm_by_polarisation": {"across c": 2.22, "along c": 2.24}, "birefringence_at_long_wavelengths": 0.012, "birefringence_at_589_nm": 0.018, "abbe_number": null, "onset_of_direct_absorption_at_1_per_μm_eV": 2.41, "onset_above_band_gap_eV": 0.59, "onset_of_direct_absorption_at_10_per_μm_eV": 3.07, "direct_absorption_at_589_nm_per_μm": 0.18, "efficiency_of_an_ideal_solar_cell_0.5_μm_thick_by_direct_absorption_percent": 12.5}, "structure": {"cell": {"a": 6.203, "c": 8.954}, "sites": [["Fr", "4i", 0, 0.5, 0.2672], ["Po", "1a", 0, 0, 0], ["Se", "1d", 0.5, 0.5, 0.5]], "relaxed_in": "r²SCAN+rVV10", "starting_structure": "a guess, made by putting other elements into another crystal's structure, with its cell estimated from like compounds, by learned potentials and a fit to DFT's volumes"}, "ground_state": {"method": "r²SCAN+rVV10", "program": "dft", "energy_above_hull_meV_per_atom": 34, "magnetic_order": "none"}, "notes_on_the_results": {"notes": ["Every transition is moved up by 0.47 eV, which makes the least direct gap 1.82 eV, as in HSE06. That is also its band gap.", "The transition across r²SCAN+rVV10's least direct gap, at Γ, is weak: its Kane energy 2|p|²/m is 0.12 eV, as a mean over polarisations (0.18 across c and 0.00 along c). That is summed over the 2 transitions within about 0.03 eV of the lowest. The first transition at that point whose mean Kane energy is 1 eV or more lies 0.58 eV higher.", "Direct absorption that is under 1 per μm, but can still matter in a thick piece, begins at the least direct gap of 1.82 eV.", "The polarisations' onsets lie close together: their spread, from where one reaches 1 per μm to where all do, is 0.02 eV.", "Up to 9 eV, the mean ε₂, smoothed by 0.1 eV, has peaks of 3.8 at 3.8 eV, 7.2 at 4.8 eV and 3.3 at 6.9 eV.", "Light of 589 nm lies above the direct gap, so the index there is the real part of a complex one, which we haven't tested and which can change fast with the wavelength. The mean index rises by 0.2410 from 656 to 486 nm, for an Abbe number of 5.1, which doesn't count, since the crystal absorbs at or near those wavelengths.", "Sunlight (AM1.5G) offers 19.0 mA/cm² above the band gap of 1.82 eV, of which a film 500 nm thick on a mirror, with no reflection at its front, absorbs 9.1. With only the radiative loss of a perfect absorber with that gap, a film's efficiency would be 12.5%.", "Spin–orbit coupling, which is left out, narrows the least direct gap by 0.41 eV, and may move the onsets by as much. The absorption at 589 nm could then be much stronger. A solar cell's efficiency could be far from this one."]}, "run_times": {"this_property": ["HSE06 single point with band energies (6 atoms, 75 k-points, bands at 7 k-points): 36 s on 32 vCPUs (Intel Xeon).", "r²SCAN+rVV10 single point with independent-particle optics, 2 runs (6 atoms, 64 k-points): 39 s (1 k-point for the optics, 14 empty bands) and 5.4 min (56 empty bands, k·p interpolation between the k-points) on 4 vCPUs (Intel Xeon).", "Together these used 43 vCPU-minutes."]}}